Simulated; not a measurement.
{"formula": "LaAu4Sb", "space_group": "F-43m", "property": "Mössbauer parameters", "of": {"nucleus": "197Au"}, "method": {"name": "r²SCAN", "program": "dft", "known_error": "Those of linear gold(I) were 11 to 38% too small, and those of square-planar gold(III) up to 1.9 mm/s off, most of all where the measured one is near zero."}, "notes": ["Spin–orbit coupling is left out, which can move the gradients at and beside Au and Sb. In our tests it moved some heavy elements' by next to nothing, and Bi's in Bi₂Se₃ by over half."], "structure": {"cell": {"a": 8.052}, "sites": [["La", "4a", 0, 0, 0], ["Au", "16e", 0.6249, 0.6249, 0.6249], ["Sb", "4c", 0.25, 0.25, 0.25]], "relaxed_in": "r²SCAN", "starting_structure": "a calculated one from the Alexandria database"}, "values": {"sites": {"Au": {"isomer_shift_mm_per_s": null, "quadrupole_splitting_mm_per_s": -2.42, "Vzz_1e21_V_per_m2": -22.8, "asymmetry": 0, "Vzz_axis": "along ⟨111⟩"}}}, "ground_state": {"method": "r²SCAN", "program": "dft", "energy_above_hull_meV_per_atom": 107, "magnetic_order": "none"}, "notes_on_the_results": {"notes": ["The parameters are for atoms at rest. Velocities are for the γ ray of 77.3 keV. The splitting has the sign of eQVzz, for the ground level's tabulated quadrupole moment Q of +547 mb (Stone, IAEA, INDC(NDS)-0833, 2021).", "At Au the isomer shift comes out as +1.68 mm/s.", "By Löwdin's projections in the DFT code, Au's d orbitals hold 9.69 electrons, and dxy + dx²−y² − (dxz + dyz)/2 − dz² is 0.00, with z along the axis of Vzz. These counts move charge from anions to cations, so they compare only between sites with like neighbours, and to about 0.03 electron. A positive imbalance makes Vzz more positive, but uneven p orbitals, which aren't counted, often outweigh it.", "The isomer shift is against a source in Pt, from the density at the nucleus by a straight line that is fitted to the measured shifts of 12 sites. It misses those by nearly a fifth of their range, so the shift isn't given as a value."]}, "run_times": {"this_property": ["r²SCAN single point with electric field gradients (6 atoms, 15×15×15 k-mesh): 24 s on 4 vCPUs (Intel Xeon).", "r²SCAN single point with electric field gradients on a coarser k-mesh as a check (6 atoms, 11×11×11 k-mesh): 20 s on 4 vCPUs (Intel Xeon).", "r²SCAN single point (6 atoms, 9×9×9 k-mesh): 13 s on 4 vCPUs (AMD EPYC).", "Together these used 3.8 vCPU-minutes."]}}